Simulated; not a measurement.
{"property": "adsorption energy", "adsorbate": "HCl", "adsorbate_name": "hydrogen chloride", "adsorbate_formula": "HCl", "surface": "bare monoclinic HfO₂(001)", "series": ["Adsorption of the hydrides of Si, P, S and Cl on bare monoclinic HfO₂(001), changing the element", "Adsorption of the hydrogen halides on bare monoclinic HfO₂(001), changing the halogen", "Adsorption of chlorinating gases on bare monoclinic HfO₂(001), changing the gas", "Adsorption of HCl on bare HfO₂, changing its form and face", "Adsorption of HCl on monoclinic HfO₂(001), changing how the surface is ended"], "definition": "The energy of the slab with one adsorbate, less those of the relaxed clean slab and the free adsorbate, so that a negative one means binding. It has no zero-point, thermal or spin–orbit term.", "method": "Plane-wave PAW DFT, with a dipole correction and Gaussian smearing of 0.01 eV, extrapolated to none. r²SCAN+rVV10 relaxed the slabs at a cutoff of 570 eV with the Γ point. rev-vdW-DF2, RPBE-D3, HSE06-D3 and ωB97M-V are self-consistent single points on those structures, at 510 eV (570 for ωB97M-V). D3 is the dftd3 library's, with zero damping for RPBE and Becke–Johnson damping for HSE06. The free adsorbate is in a box, at Γ. The DFT code's cutoffs are the middle of a smooth edge, and its single points have its search for lower electronic states. The slab's runs have no spin, and that with the adsorbate was tested for a magnetic state.", "slab": "The slab was cut from the bulk crystal, with 4 trilayers, of which the lowest is held. Its back is bare and relaxed. Its cell has 64 O and 32 Hf, and one adsorbate on one side, which is 0.95 per nm².", "search": "The learned potential PET-MAD with D3 proposed poses from 80 starts and 24 further moves, and a second search proposed other sites for a product. DFT took a few steps in 18 trials, and went on to relax 13. The search was for the whole molecule, and didn't look for its reactions, whose products may lie much lower. Starts were put in contact, so a barrier may lie between the gas and a structure here.", "known_errors": "Against 25 measured energies of small molecules on bare MgO, TiO₂ and ZnO, r²SCAN+rVV10 passed our check. It missed them by 0.12 eV on average (20% of their mean), always binding too strongly, and changes between like cases by 0.08 eV (23%). The other methods' errors in the energies were 9% in rev-vdW-DF2, 17% in RPBE-D3, 24% in HSE06-D3 and 19% in ωB97M-V. None of those adsorbates split or took the slab's atoms, so this case counts as unchecked. In 76 adsorptions of molecules on silicon and, less often, its oxide and nitride, mostly weak ones, the mean differences from our values corrected to CCSD(T) were 8% (0.05 eV) for r²SCAN+rVV10, 10% for rev-vdW-DF2, 12% for ωB97M-V, 15% for RPBE-D3 and 17% for HSE06-D3. In 70 random cases, two searches that were at least as thorough as this one differed by over 0.05 eV in five (by up to 1.2 eV, or about 50%), and in a sixth only one of them found a minimum with the molecule whole. So a lower structure is missed in a few per cent or more. In 25 cases, 1.3 to 2 times the area moved the energy by 0.02 eV on average (1%), and 0.19 at most. In 27 cases on nine crystalline faces, a slab half as thick again moved it by 0.01 eV on average (1%) and 0.08 at most, but on rutile TiO₂(110) the thickness moved it by up to 0.3 eV (12%).", "notes": ["The energies here count from a higher, metastable form."], "outcome": "No start stayed whole when DFT relaxed it, even one that began with no bond to the surface, so there is no value for the whole adsorbate. The rest is for the lowest product of those starts or of the same at other sites, which needn't be the lowest that there is.", "energy_of_that_product_eV": {"r²SCAN+rVV10": -3.07, "rev-vdW-DF2": -2.66, "RPBE-D3": -2.48, "HSE06-D3": -3.17, "ωB97M-V": -3.09}, "agreement": "The 5 functionals agree on the sign. They span 0.69 eV, or 22% of r²SCAN+rVV10's value.", "in_r²SCAN+rVV10": {"geometry": {"about": "A bond here is a distance within 0.4 Å of the sum of two covalent radii, or 0.3 Å with H.", "binding": "It is split into Cl (bonded to the surface's Hf) and H (bonded to the surface's O). Within the adsorbate 1 Cl–H bond opened. Within the slab 1 Hf–O bond opened and 1 Hf–O bond formed.", "bonds_to_the_surface": {"adsorbate Cl to surface Hf (which had bonds to 5 O)": {"ang": [2.41], "bond_index_ICOBI": [0.8]}, "adsorbate H to surface O (which had bonds to 2 Hf)": {"ang": [0.96], "bond_index_ICOBI": [0.75]}}, "hydrogen_bonds_ang": [{"surface O–H···Cl": 2.4}], "height_of_its_lowest_Cl_over_the_outermost_O_ang": 1.03, "largest_move_in_the_slab_but_for_H_ang": {"O": 1.99}, "shortest_distance_to_its_periodic_images_ang": 7.8}, "rVV10's_term_within_the_whole_eV": -0.19, "bader_charges_e": {"net_on_the_adsorbate's_atoms": -0.07, "at_its_closest_bonds_before_and_after": {"adsorbate Cl": [-0.29, -0.7], "surface Hf (which had bonds to 5 O)": [2.65, 2.6], "adsorbate H": [0.29, 0.63], "surface O (which had bonds to 2 Hf)": [-1.32, -1.32]}}, "dipole_of_the_free_adsorbate_debye": 1.12, "shift_of_the_vacuum_level_on_adsorption_eV": 0.27, "other_relaxed_structures": [{"binding": "It is split into Cl (bonded to the surface's Hf) and H (bonded to the surface's O). Within the adsorbate 1 Cl–H bond opened.", "energy_from_the_same_zero_eV": -2.41}], "structure": {"about": "In Å, from the slab's nearest atom, with z along the outward normal.", "cell_ang": [[10.179, 0.0, 0.0], [0.0, 10.368, 0.0], [0.0, 0.0, 27.0]], "adsorbate": ["Cl -2.97 0.13 0.86", "H -0.59 0.33 0.69"], "nearest_atoms_of_the_slab": ["O 0.00 0.00 0.00", "Hf -3.80 1.53 -0.92", "O 0.37 2.75 -0.09", "Hf -0.40 -1.58 -1.29", "Hf 1.48 1.26 -0.95", "O -4.31 -0.12 -2.08", "O -4.92 2.80 -0.02", "O 0.98 -0.29 -2.31", "O -4.79 -2.65 -0.10", "O 0.49 -2.92 -0.11", "O -2.33 2.60 -1.64", "O -2.19 -2.46 -1.59", "O -1.50 -0.45 -2.91", "Hf -5.85 -1.30 -1.22"]}}, "orbital_levels_from_the_vacuum_eV": {"about": "A thin slab's edges differ from a thick crystal's, and may be those of either face. An empty level within 1.2 eV of the vacuum is left out.", "r²SCAN+rVV10": {"clean_slab_over_the_whole_zone": {"highest_filled": -7.39, "lowest_empty": -3.16}, "free_adsorbate": {"highest_filled": -8.34}, "with_the_adsorbate_on_the_mesh": {"highest_filled": -7.6, "lowest_empty": -3.42, "shares_of_those_on_the_adsorbate": [0.0, 0.0]}}, "HSE06": {"clean_slab_over_the_whole_zone": {"highest_filled": -8.09, "lowest_empty": -2.76}, "free_adsorbate": {"highest_filled": -9.09}, "with_the_adsorbate_on_the_mesh": {"highest_filled": -8.33, "lowest_empty": -3.06, "shares_of_those_on_the_adsorbate": [0.0, 0.0]}}}, "runs_below": "They are those on the slab with its adsorbate, and any that ran out of memory. The references' had like inputs, and are left out with their warnings. The first steps were stopped after six on purpose, which the DFT code can call a failure.", "run_times": ["search for poses with the learned potential PET-MAD-S 1.6.0 and D3 (98 atoms): 401 s on 16 vCPUs (AMD EPYC).", "r²SCAN+rVV10 first steps from several poses in the DFT code, 5 runs (98 atoms): 160 to 413 s each on 8 vCPUs (AMD EPYC).", "r²SCAN+rVV10 relaxation, 12 runs (98 atoms): 76 to 367 s each on 8 vCPUs (AMD EPYC).", "relaxations with a learned potential, and not DFT (98 atoms): 34 s on one shared H100.", "r²SCAN+rVV10 single point, 2 runs (98 atoms): 177 to 255 s each on 8 vCPUs (AMD EPYC).", "rev-vdW-DF2 and RPBE single points (98 atoms): 30 s on 8 vCPUs (AMD EPYC).", "HSE06 single point (98 atoms): 22 s on one H200.", "ωB97M-V single point (98 atoms): 25 s on one H200."]}